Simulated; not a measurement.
{"material": "W(110) on MoN(0001) (δ-MoN structure)", "family": "metal films on conducting carbides and nitrides", "design": {"metal": "W(110)", "substrate": "MoN(0001)"}, "interface": "W(110) on MoN(0001) (δ-MoN structure)", "metal_structure": "bcc", "model": "A clean film on a clean face, at 0 K. It is strained to a common cell with at least six of its atoms to a layer, and never to a smaller one or a multiple of that, even where the two lattices match, so it usually meets the face at many different sites. The work of adhesion is the work to part them, or twice the metal's surface energy if that is less. The contact angle follows from it by the Young–Dupré equation.", "method": "r²SCAN+rVV10 with PAW at 450 eV, in the DFT code. The learned potential PET-MAD searched for the face's reconstruction and the film's placing, and DFT relaxed the lowest that it found, with the ceramic's lower half held and the film's outer layers rigid. There is no dipole correction. Each material's crystal and surface energy, and an insulator's band edges, were calculated once beforehand, and aren't among this design's timed runs.", "check_against_measurements": {"summary": "The work of adhesion was compared with published wetting, mostly read at second hand (Samsonov 1980, Xiao 1996, Nicholas 1998, Frage 2002, and others). Nearly all is of liquid drops, whose works were divided by 0.78, the median ratio of the liquids' measured tensions to the calculated surface energies. Only six pairs on these crystals were scored, too few for a verdict. Changes between Ag, Cu, Co and Ni on TiN were 0.89 J/m² off, against 1.68 for predicting none. The one change of substrate was 2.7 J/m² off, against a single doubtful angle for Co on ZrN, so the least change is supported only for a change of metal. On TiN and TiC, Ag, Cu, Co and Sn came out 0.5 to 1.2 J/m² too high. Pairs that reacted in the laboratory or were disputed were left out, though some are allowed here, such as Co on TiC. The angle was not scored, and the height is unchecked. Those six are all on the rock salt structure. Two that were found later, Cu on Mo₂C and Ag on Ti₂SnC, were missed by 0.1 and 0.2 J/m². The second was calculated to wet fully, so its value is just twice silver's surface energy. The other structures are unchecked, as are films of Sb, Bi and compounds.", "properties": {"work of adhesion": {"bar": "missed, with an error in a change of 1.30 J/m² where at most 0.45 was allowed, on 4 independent changes where 8 were needed", "least_change_taken_as_resolved": "1.5 J/m²"}}}, "caution": "Some of these results are doubtful; see the notes after them.", "work_of_adhesion_J_per_m2": 5.39, "work_to_part_J_per_m2": 5.39, "work_to_part_before_sides_relax_J_per_m2": 6.55, "work_to_part_by_PET_MAD_J_per_m2": 4.62, "given_back_as_sides_relax_J_per_m2": {"film": 0.51, "ceramic": 0.65}, "contact_angle_degrees": 68, "metal_surface_energy_J_per_m2": 3.91, "ceramic_surface_energy_mean_of_both_faces_J_per_m2": 2.77, "first_layer_above_highest_ceramic_atom_angstrom": 1.22, "first_layer_to_nearest_ceramic_atom": {"W–N": {"least_angstrom": 2.04, "mean_angstrom": 2.1, "film_atoms": 8, "film_atoms_near_the_least": 8, "near_means_within_angstrom": 0.35}, "W–Mo": {"least_angstrom": 2.82, "mean_angstrom": 2.94, "film_atoms": 8, "film_atoms_near_the_least": 8, "near_means_within_angstrom": 0.35}}, "in_the_top_angstrom_of_a_cell_of_the_bare_face": "2 N", "area_angstrom2": 56.7, "film_principal_strains": [0.0666, -0.059], "angle_as_laid_between_film_shortest_in_plane_bond_and_face_shortest_repeat_degrees": 0.0, "k_mesh": [5, 3, 1], "crystals": ["MoN is indexed in P63mc, with a = 5.723 Å, c = 5.630 Å, as DFT relaxed it. It started from the Crystallography Open Database's entry 1532798, which PET-MAD relaxed first."], "structure_relaxed_by_PET_MAD": {"cell_angstrom": [[5.723, 0.0, 0.0], [0.0, 9.913, 0.0], [0.0, 0.0, 29.891]], "elements": ["N", "N", "N", "N", "N", "N", "Mo", "Mo", "Mo", "Mo", "Mo", "Mo", "Mo", "Mo", "N", "N", "N", "N", "N", "N", "N", "N", "Mo", "Mo", "Mo", "Mo", "Mo", "Mo", "Mo", "Mo", "N", "N", "N", "N", "N", "N", "N", "N", "Mo", "Mo", "Mo", "Mo", "Mo", "Mo", "Mo", "Mo", "N", "N", "N", "N", "N", "N", "N", "N", "Mo", "Mo", "Mo", "Mo", "Mo", "Mo", "Mo", "Mo", "N", "N", "W", "W", "W", "W", "W", "W", "W", "W", "W", "W", "W", "W", "W", "W", "W", "W", "W", "W", "W", "W", "W", "W", "W", "W", "W", "W", "W", "W", "W", "W", "W", "W"], "positions_angstrom": [[2.853, 3.297, 5.509], [5.714, 8.253, 5.509], [1.432, 0.835, 5.507], [4.294, 5.792, 5.507], [1.422, 5.79, 5.5], [4.284, 0.833, 5.5], [5.722, 9.913, 6.669], [2.86, 4.956, 6.669], [4.248, 2.454, 6.607], [1.387, 7.411, 6.607], [1.474, 2.451, 6.612], [4.335, 7.408, 6.612], [2.859, 0.045, 6.61], [5.72, 5.002, 6.61], [0.003, 3.298, 7.914], [2.865, 8.255, 7.914], [1.44, 0.82, 8.093], [4.302, 5.777, 8.093], [4.271, 0.84, 8.061], [1.409, 5.797, 8.061], [2.863, 3.303, 8.106], [0.001, 8.26, 8.106], [5.654, 0.058, 9.484], [2.792, 5.015, 9.484], [1.321, 2.517, 9.449], [4.182, 7.473, 9.449], [0.048, 4.83, 9.457], [2.91, 9.787, 9.457], [4.413, 2.506, 9.453], [1.551, 7.462, 9.453], [2.862, 1.652, 10.747], [-0.0, 6.609, 10.747], [4.292, 4.131, 10.925], [1.43, 9.088, 10.925], [0.0, 1.651, 10.925], [2.862, 6.608, 10.925], [1.432, 4.131, 10.925], [4.293, 9.088, 10.925], [0.029, 9.842, 12.314], [2.893, 4.888, 12.315], [4.189, 2.451, 12.278], [1.33, 7.406, 12.283], [1.528, 2.46, 12.296], [4.392, 7.416, 12.3], [2.83, 0.132, 12.268], [5.682, 5.09, 12.272], [5.683, 3.309, 13.672], [2.856, 8.25, 13.674], [1.4, 0.835, 13.734], [4.262, 5.794, 13.745], [4.312, 0.836, 13.695], [1.442, 5.782, 13.7], [2.701, 3.307, 16.322], [5.749, 8.235, 16.318], [5.756, 0.01, 15.074], [2.883, 4.976, 15.082], [1.334, 2.488, 15.072], [4.264, 7.44, 15.108], [-0.07, 4.921, 15.089], [2.814, -0.052, 15.068], [4.263, 2.553, 15.041], [1.46, 7.472, 15.04], [4.14, 0.842, 16.316], [1.34, 5.748, 16.356], [4.099, 4.077, 17.626], [6.852, 4.062, 17.642], [5.644, 6.576, 17.677], [4.304, 9.067, 17.601], [5.611, 11.574, 17.488], [2.9, 6.557, 17.554], [7.284, 9.009, 17.566], [8.296, 11.466, 17.561], [2.648, 2.914, 19.948], [5.509, 2.917, 19.958], [4.738, 5.381, 19.927], [3.917, 7.835, 19.935], [3.302, 10.343, 19.943], [7.613, 5.371, 19.896], [6.797, 7.818, 19.917], [6.168, 10.339, 19.886], [3.655, 4.139, 22.155], [6.517, 4.139, 22.155], [5.801, 6.617, 22.155], [5.086, 9.096, 22.155], [4.37, 11.574, 22.155], [2.94, 6.617, 22.155], [7.948, 9.096, 22.155], [7.232, 11.574, 22.155], [2.582, 2.9, 24.391], [5.444, 2.9, 24.391], [4.728, 5.378, 24.391], [4.013, 7.856, 24.391], [3.297, 10.335, 24.391], [7.59, 5.378, 24.391], [6.874, 7.856, 24.391], [6.159, 10.335, 24.391]]}, "structure_relaxed_by_DFT": {"cell_angstrom": [[5.723, 0.0, 0.0], [0.0, 9.913, 0.0], [0.0, 0.0, 29.891]], "elements": ["N", "N", "N", "N", "N", "N", "Mo", "Mo", "Mo", "Mo", "Mo", "Mo", "Mo", "Mo", "N", "N", "N", "N", "N", "N", "N", "N", "Mo", "Mo", "Mo", "Mo", "Mo", "Mo", "Mo", "Mo", "N", "N", "N", "N", "N", "N", "N", "N", "Mo", "Mo", "Mo", "Mo", "Mo", "Mo", "Mo", "Mo", "N", "N", "N", "N", "N", "N", "N", "N", "Mo", "Mo", "Mo", "Mo", "Mo", "Mo", "Mo", "Mo", "N", "N", "W", "W", "W", "W", "W", "W", "W", "W", "W", "W", "W", "W", "W", "W", "W", "W", "W", "W", "W", "W", "W", "W", "W", "W", "W", "W", "W", "W", "W", "W", "W", "W"], "positions_angstrom": [[2.853, 3.297, 5.509], [5.714, 8.253, 5.509], [1.432, 0.835, 5.507], [4.294, 5.792, 5.507], [1.422, 5.79, 5.5], [4.284, 0.833, 5.5], [5.722, 9.913, 6.669], [2.86, 4.956, 6.669], [4.248, 2.454, 6.607], [1.387, 7.411, 6.607], [1.474, 2.451, 6.612], [4.335, 7.408, 6.612], [2.859, 0.045, 6.61], [5.72, 5.002, 6.61], [0.003, 3.298, 7.914], [2.865, 8.255, 7.914], [1.44, 0.82, 8.093], [4.302, 5.777, 8.093], [4.271, 0.84, 8.061], [1.409, 5.797, 8.061], [2.863, 3.303, 8.106], [0.001, 8.26, 8.106], [5.654, 0.058, 9.484], [2.792, 5.015, 9.484], [1.321, 2.517, 9.449], [4.182, 7.473, 9.449], [0.048, 4.83, 9.457], [2.91, 9.787, 9.457], [4.413, 2.506, 9.453], [1.551, 7.462, 9.453], [2.862, 1.652, 10.747], [0.0, 6.609, 10.747], [4.292, 4.131, 10.925], [1.43, 9.088, 10.925], [0.0, 1.651, 10.925], [2.862, 6.608, 10.925], [1.432, 4.131, 10.925], [4.293, 9.088, 10.925], [0.016, 9.904, 12.267], [2.889, 4.946, 12.272], [4.22, 2.402, 12.251], [1.361, 7.358, 12.26], [1.461, 2.421, 12.266], [4.329, 7.378, 12.273], [2.85, 0.128, 12.288], [5.691, 5.088, 12.292], [5.681, 3.338, 13.687], [2.867, 8.273, 13.698], [1.402, 0.844, 13.769], [4.271, 5.82, 13.784], [4.317, 0.859, 13.685], [1.434, 5.798, 13.693], [2.728, 3.342, 16.325], [5.785, 8.261, 16.328], [5.734, 0.039, 15.073], [2.864, 5.003, 15.073], [1.338, 2.532, 15.094], [4.263, 7.466, 15.151], [-0.027, 4.971, 15.117], [2.846, 0.009, 15.082], [4.223, 2.586, 15.023], [1.449, 7.485, 15.035], [4.184, 0.89, 16.324], [1.381, 5.787, 16.384], [4.099, 4.091, 17.646], [6.871, 4.122, 17.689], [5.706, 6.62, 17.725], [4.386, 9.125, 17.644], [5.686, 11.644, 17.42], [2.945, 6.598, 17.55], [7.364, 9.044, 17.541], [8.354, 11.507, 17.6], [2.737, 2.94, 19.937], [5.594, 2.93, 19.934], [4.818, 5.391, 19.919], [3.994, 7.849, 19.922], [3.356, 10.346, 19.936], [7.702, 5.405, 19.897], [6.866, 7.855, 19.9], [6.231, 10.364, 19.859], [3.725, 4.155, 22.147], [6.586, 4.155, 22.147], [5.871, 6.633, 22.147], [5.156, 9.111, 22.147], [4.44, 11.59, 22.147], [3.009, 6.633, 22.147], [8.017, 9.111, 22.147], [7.302, 11.59, 22.147], [2.651, 2.916, 24.382], [5.513, 2.916, 24.382], [4.798, 5.394, 24.382], [4.082, 7.872, 24.382], [3.367, 10.35, 24.382], [7.66, 5.394, 24.382], [6.944, 7.872, 24.382], [6.229, 10.35, 24.382]]}, "notes_on_the_results": {"warnings": ["The first layer's atoms have moved sideways against one another by 0.7 Å in rms, so that layer has turned or rearranged under the rest of the film, and the results are for that structure. In PET-MAD this placing takes 4.62 J/m² to part, against a median of 4.62 for all 16.", "Relaxed from where they part, the two sides would give 5.58 J/m². The work to part is less, since a side lies lower when it's relaxed as it was first made."]}, "run_times": ["search of a film's placings with PET-MAD (96 atoms): 111 s on 16 vCPUs (AMD EPYC).", "r²SCAN+rVV10 relaxation of a slab, 5 runs (32 to 96 atoms): 47 to 441 s each on 16 vCPUs (AMD EPYC, Intel Xeon)."]}